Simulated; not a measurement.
{"step": "CHC(CH)O* → CHC(C)O* + H*", "face": "Ru(10-15)", "about": "Part of a network of reactions for the thermal atomic layer deposition of Ru on itself. The slab was cut from the crystal at rev-vdW-DF2's lattice (a = 2.711, c = 4.276 Å), and is 7.2 Å thick, with its lowest 50% of atoms held. It has narrow (0001) terraces, between steps of both close-packed sorts. In rev-vdW-DF2's tests of this slab with Cl, CO and an adatom, a finer k-mesh than the energies' moved an energy of adsorption by up to 0.01 eV (0.6%), a wider cell (where the site was the same) by 0.01 eV (0.6%), and more held layers by 0.13 eV (7.0%), where the percentages are of those energies' mean size.", "method": "Plane-wave PAW DFT in our DFT code. rev-vdW-DF2 made the structures and vibrations, from starts that learned potentials proposed, and r²SCAN+rVV10, optB88-vdW and RPBE are single points on those structures. optB88-vdW is close kin to rev-vdW-DF2, so their agreement shows little, and RPBE has no dispersion, so it binds large fragments too weakly. A star marks what is adsorbed. Each fragment is alone in its cell on a clean face, where a film that grows is crowded and rough. Energies are electronic, with no zero-point energy unless they say so. The slab is Ru80, with its lowest 40 atoms held, in a cell of 1.35 nm² by 22.5 Å, with a dipole correction. Its k-mesh is 2×2 shifted for structures and 3×3 for energies, which are extrapolated from a Gaussian smearing of 0.2 eV. Each energy had a search for lower electronic states. rev-vdW-DF2's also tested for a magnet, and the other methods have spin only where it found one. Wavenumbers are with the slab held still, so by the reduced mass the stretch of a bond to one of its atoms is too low, by up to about half where that atom is much the lighter. Reactants and products are each at their lowest found, and apart, from runs that aren't among those timed here. Atoms count as bonded within 1.22 times the sum of their covalent radii plus 0.1 Å, and hollows of different stacking aren't told apart.", "search": "The learned potential PET-MAD began 18 scans and 40 guesses with the bonds half made, and refined the lowest, which it also tried at 24 other places. Another learned potential climbed from 32 copies of the lowest tops. DFT tried 2 of the lowest paths, and a lower one may exist. Moves between sites and conformers are taken to be faster than the step. One calculator jumped between all these structures, which is the likely cause of any warning on its trajectory's energy.", "known_errors": ["Against 15 barriers of small molecules on Ru, Rh, Ir and NiAl, derived from measurements (three are those of functionals that match molecular beams, one of them RPBE), the mean absolute error was 0.41 eV (46% of the mean size) in rev-vdW-DF2, 0.50 (55%) in r²SCAN+rVV10, 0.35 (39%) in optB88-vdW and 0.16 (18%) in RPBE. On average rev-vdW-DF2 put the 7 from the gas 0.56 eV (77%) too low, the 5 splittings on the surface 0.29 eV (31%) too low and the 3 recombinations 0.28 eV (22%) too high. In rev-vdW-DF2, 29 differences between them of over 0.2 eV (0.87 on average) were 58% off, and 86% had the right sign. So rev-vdW-DF2 missed our pass mark (0.2 eV and 25%, with differences under 50% off and 85% right in sign). RPBE met it. Trends between faces are barely tested. No measured case had a halogen, a precursor or a large ligand, or was on Mo or a silicide.", "A random 162 steps were searched again on PET-MAD alone, about three times as hard and from another seed. In rev-vdW-DF2 its top was over 0.1 eV lower (about 14% of a typical barrier) in 24, and that much higher in 11. Only 10 of the lower ones were converged saddles that lead to the products, and those were at most 0.5 eV lower.", "As a test of the program alone, VASP made r²SCAN+rVV10 single points on the same structures for 1099 steps of smaller fragments without spin. Its barriers differed from our DFT code's by a mean 0.004 eV (0.6% of their mean size), and by at most 0.03."], "outcome": "The top is a saddle that was converged on DFT's forces, with a negative curvature along its mode. DFT relaxations from its two sides gave the structures before and after it. Those could stop at 0.05 eV/Å, so either may be a shelf and no true minimum.", "top_above_the_reactants_eV": {"rev-vdW-DF2": 0.41, "r²SCAN+rVV10": 0.36, "optB88-vdW": 0.57, "RPBE": 0.54, "range": "0.21 eV, 45% of their mean size (0.21 eV without RPBE)"}, "reaction_energy_eV": {"rev-vdW-DF2": -0.29, "r²SCAN+rVV10": -0.38, "optB88-vdW": -0.17, "RPBE": -0.22, "range": "0.21 eV, 79% of their mean size (0.21 eV without RPBE)", "signs": "agree"}, "rates": {"about": "By transition-state theory, at kT/h over the highest in free energy of the top and the two sides, with no tunnelling, diffusion or count of equivalent paths. Where two fragments meet, a constant is per site, and is to be multiplied by both coverages. The adsorbate's atoms vibrate harmonically on a rigid slab, with imaginary modes and those under 50 cm⁻¹ raised to that, which understates the entropy of what is loosely bound.", "°C": [200, 300, 400], "forward": {"rev-vdW-DF2_zero_point_change_to_the_top_eV": -0.16, "rev-vdW-DF2_prefactor_over_the_top_at_300_°C_per_s": "7.3e+12", "log10_rate_constant_per_s": {"rev-vdW-DF2": [10.1, 10.6, 11.0], "r²SCAN+rVV10": [10.6, 11.0, 11.4], "optB88-vdW": [8.4, 9.2, 9.8], "RPBE": [8.8, 9.5, 10.1], "range": [2.2, 1.8, 1.6], "range_without_RPBE": [2.2, 1.8, 1.6]}}, "backward": {"rev-vdW-DF2_zero_point_change_to_the_top_eV": -0.03, "rev-vdW-DF2_prefactor_over_the_top_at_300_°C_per_s": "7.0e+12", "log10_rate_constant_per_s": {"rev-vdW-DF2": [5.7, 7.0, 7.9], "r²SCAN+rVV10": [5.2, 6.6, 7.5], "optB88-vdW": [5.2, 6.6, 7.6], "RPBE": [5.0, 6.4, 7.4], "range": [0.7, 0.6, 0.5], "range_without_RPBE": [0.5, 0.4, 0.4]}}}, "in_rev-vdW-DF2": {"apart": {"CHC(CH)O*": "C to 2 Ru (×2); C to 1 Ru; O to 1 Ru", "CHC(C)O*": "C to 3 Ru; C to 1 Ru; C to 2 Ru; O to 1 Ru", "H*": "H to 2 Ru"}, "along_the_path": {"before": {"eV_against_the_top_on_the_structures_mesh": -0.24, "parting_C1–H2_Å": 1.13, "bonded": "C to 3 Ru (×2); C to 1 Ru; O to 1 Ru"}, "top": {"eV_against_the_top_on_the_structures_mesh": 0.0, "parting_C1–H2_Å": 1.53, "bonded": "C to 3 Ru; H to 1 Ru; C to 1 Ru; C to 2 Ru; O to 1 Ru"}, "after": {"eV_against_the_top_on_the_structures_mesh": -0.67, "parting_C1–H2_Å": 3.83, "bonded": "C to 3 Ru; H to 2 Ru; C to 1 Ru; C to 2 Ru; O to 1 Ru"}}, "at_the_top": {"bonds_to_the_slab_Å": {"C1–Ru(s)": [1.97, 2.07, 2.12], "H2–Ru(s)": [1.78], "C3–Ru(s)": [2.25], "C4–Ru(s)": [2.04, 2.29], "O6–Ru(s)": [2.01]}, "own_bonds_Å": {"C1–C3": 1.46, "C3–C4": 1.45, "C4–H5": 1.11, "C3–O6": 1.34}, "bader_charge_e": -1.26, "bader_charges_e": {"C1": -0.46, "H2": -0.06, "C3": 0.57, "C4": -0.32, "H5": 0.04, "O6": -1.02}, "work_function_eV": {"clean": 4.87, "with_it": 4.95}, "d_band_centre_of_the_bonded_atoms_when_clean_eV": -1.49, "largest_move_of_a_slab_atom_Å": 0.17, "wavenumbers_cm-1": "773i 182 235 348 360 399 457 600 627 654 702 742 928 1053 1176 1221 1387 2890", "structure_Å": "C1 0.00 0.00 0.02; H2 0.81 1.27 0.30; C3 0.67 -1.06 0.77; C4 0.15 -2.39 0.52; H5 0.71 -3.18 1.05; O6 1.81 -0.86 1.45; Ru(s) 0.70 -1.35 -1.45; Ru(s) 0.38 1.43 -1.42; Ru(s) -1.84 -0.18 -0.65; Ru(s) -1.44 -2.88 -0.65; Ru(s) 3.07 -1.02 -0.11"}}, "run_times": ["a search for a fragment's poses with the learned potential PET-MAD (86 atoms): 654 s on 16 vCPUs (AMD EPYC).", "a search for a step's saddles with the learned potential PET-MAD (86 atoms): 884 s on 16 vCPUs (AMD EPYC).", "rev-vdW-DF2 search for a saddle and its ends in our DFT code, with the learned potential PET-MAD choosing the steps (86 atoms): 690 s on 16 vCPUs (AMD EPYC).", "rev-vdW-DF2 relaxation of a slab in our DFT code (80 atoms): 45 s on 16 vCPUs (AMD EPYC).", "rev-vdW-DF2 single point on a slab in our DFT code, with a search for lower electronic states, 3 runs (80 to 86 atoms): 29 to 407 s each on 16 vCPUs (AMD EPYC).", "r²SCAN+rVV10 single point on a slab in our DFT code, with a search for lower electronic states, 2 runs (80 to 86 atoms): 156 to 299 s each on 16 vCPUs (AMD EPYC, Intel Xeon).", "optB88-vdW single point on a slab in our DFT code, with a search for lower electronic states, 2 runs (80 to 86 atoms): 54 to 62 s each on 16 vCPUs (AMD EPYC).", "RPBE single point on a slab in our DFT code, with a search for lower electronic states, 2 runs (80 to 86 atoms): 37 to 130 s each on 16 vCPUs (AMD EPYC, Intel Xeon).", "searches for saddles and their ends with a learned potential, and not DFT (86 atoms): 15 s on one shared H100.", "rev-vdW-DF2 force constants of an adsorbate by finite differences in our DFT code (86 atoms): 2,617 s on 16 vCPUs (Intel Xeon)."]}